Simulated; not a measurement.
{"formula": "Sr2CaIrO6", "space_group": "I4/m", "property": "dielectric response", "method": {"name": "r²SCAN finite displacements for the vibrations and the Born charges, by forces and Berry phases, and HSE06 perturbation theory for the electronic permittivity, at 0 K, in its magnetic order", "program": "our DFT code", "known_error": "In our tests of this method on magnetic insulators in which HSE06 gave a value, most of them with a U, the electronic permittivity was typically 5% from the measured one (12 crystals, whose mean errors reached 10%), and the static one typically 7% (15, many measured at room temperature, whose mean errors reached 21%), but no tested crystal had a moment on a 4d or 5d metal."}, "notes": ["Perturbation theory here doesn't take r²SCAN with spin, so the electronic permittivity is HSE06's, on the same structure.", "The indices and the reflectance, at normal incidence, hold well below the gap and above the vibrations, and the polarisability is by Clausius and Mossotti's relation. A single permittivity is a mean over directions, and the single index and the reflectance follow from the mean electronic permittivity. The principal indices are listed lowest first, and the birefringence is their spread.", "Tensors have x along a and y in the plane of a and b, and a Born tensor is that of the atom at its site's listed position, with a row for each direction of the field. An element's sites are numbered in the structure's order.", "The listed frequencies are harmonic, at Γ and transverse, with each degenerate set given once, and a negative one is imaginary. Stability away from Γ wasn't calculated.", "The values leave out spin–orbit coupling.", "The remaining notes are on the crystal's structure and ground state.", "The magnetic orders were compared without spin–orbit coupling, which is strong on Ir, and can change which is lowest.", "r²SCAN can choose the wrong magnetic order, or give one to a crystal that really has none."], "caution": "Some of these results are doubtful; see the notes after them.", "values": {"static_permittivity": null, "electronic_permittivity": 4.84, "ionic_permittivity": null, "refractive_index": 2.2, "principal_refractive_indices": [2.196, 2.196, 2.205], "birefringence": 0.009, "reflectance_below_the_gap": 0.14, "electronic_polarisability_Å3_per_formula_unit": 18.4, "static_permittivity_tensor": null, "electronic_permittivity_tensor": [[4.82, 0, 0], [0, 4.82, 0], [0, 0, 4.86]], "born_charges_e": [{"site": "Sr", "mean": 2.51, "tensor": [[2.42, -0.11, 0], [0.11, 2.42, 0], [0, 0, 2.7]]}, {"site": "Ca", "mean": 3.45, "tensor": [[3.4, 0.53, 0], [-0.53, 3.4, 0], [0, 0, 3.55]]}, {"site": "Ir", "mean": 6.32, "tensor": [[6.39, 0.06, 0], [-0.06, 6.39, 0], [0, 0, 6.18]]}, {"site": "O1", "mean": -2.43, "tensor": [[-1.63, -0.08, 0], [0.08, -1.63, 0], [0, 0, -4.03]]}, {"site": "O2", "mean": -2.48, "tensor": [[-3.46, -1.16, 0], [-1.05, -2.23, 0], [0, 0, -1.77]]}], "infrared_active_frequencies_cm-1": [103, 148, 248, 279, 293, 347, 347, 606, 631], "permittivity_that_each_adds": null, "other_optical_frequencies_cm-1": [-68, 133, 135, 227, 303, 381, 400, 592, 597, 772], "highest_polar_longitudinal_frequency_cm-1": 762}, "structure": {"cell": {"a": 5.744, "c": 8.324}, "sites": [["Sr", "4d", 0, 0.5, 0.25], ["Ca", "2a", 0, 0, 0], ["Ir", "2b", 0, 0, 0.5], ["O", "4e", 0, 0, 0.2684], ["O", "8h", 0.2105, 0.3319, 0]], "relaxed_in": "r²SCAN", "starting_structure": "a calculated one from the Open Quantum Materials Database"}, "ground_state": {"method": "r²SCAN", "program": "our DFT code", "energy_above_hull_meV_per_atom": 13, "magnetic_order": "antiferromagnetic"}, "repeats": [{"of": "the dielectric response", "report": ["Where the record gives no value, any figure that this repeat has for it isn't a value either.", "The electronic permittivity wasn't repeated. The repeat of the ions' part gave nothing. In r²SCAN the least direct gap is only 0.86 eV, and under 1 eV VASP's response needs more k-points than we give it time for.", "The Born charges weren't repeated either, so only the lowest and highest transverse frequencies count as repeated.", "VASP calculated the vibrations at Γ from displacements in r²SCAN, for the crystal as our DFT code relaxed it, in its magnetic order.", "Optical vibrations at Γ run from 69i to 774 cm⁻¹, and number 27. The lowest one's kinetic energy is 82% O and 18% Sr, and the highest one's 100% O. In a polar crystal these are the transverse frequencies.", "An imaginary frequency means that in r²SCAN the crystal would distort along that vibration.", "By site, the lowest vibration's kinetic energy is 49% O1, 33% O2 and 18% Sr."]}], "notes_on_the_results": {"notes": ["The static permittivity is too unsure to count as a result. A vibration at Γ is imaginary, at 68i cm⁻¹, so in r²SCAN the crystal would distort, unless zero-point motion or heat holds it. The ions' response holds only at a minimum. As calculated, the static permittivity would be 21.9 in the plane of a and b and 15.3 along c, with a mean of 19.7.", "The lowest optical vibration's kinetic energy is 81% O and 19% Sr, and the highest one's 100% O.", "By site, the lowest vibration's kinetic energy is 49% O1, 32% O2 and 19% Sr.", "Where the gap without exact exchange is narrow or closed, as it is here, HSE06's electronic permittivity can be far off.", "The structure's symmetry forbids piezoelectricity.", "For comparison, the crystal was relaxed again and calculated wholly in PBEsol, with a U of 2.5 eV on Ir. Its volume there is 1.6% smaller. Its gap on the k-mesh is then 0.32 eV. That gives a mean electronic permittivity of 7.61 and no firm static one, with the lowest vibration at 78i cm⁻¹. That relaxation, and any run in PBEsol with phonons or Berry phases, count in this record's times, but not in its values.", "The remaining notes are on the crystal's structure and ground state.", "The crystal lies 13 meV per atom above another structure of this formula, one from the Materials Project in space group P2_1/c.", "Without a U, the gap in r²SCAN of a compound with moments on an open d shell can be several times too narrow."]}, "run_times": {"this_property": ["Our DFT code, r²SCAN finite-difference Γ-point phonons with their ground state (20 atoms, 96 k-points, spin-polarised): 5.7 min on 16 vCPUs (Intel Xeon).", "Our DFT code, r²SCAN single point with Berry-phase polarisation, 14 runs (20 atoms, 245 k-points, spin-polarised): 11 to 87 s each on 16 vCPUs, summing to 9.2 min.", "Our DFT code, HSE06 single point (20 atoms, 36 k-points, spin-polarised): 52 s on 16 vCPUs (Intel Xeon).", "Our DFT code, HSE06 DFPT permittivity and Born charges with their ground state (20 atoms, 36 k-points, further k-points of its own for the field's response, spin-polarised): 7.6 min on 32 vCPUs (Intel Xeon).", "Our DFT code, PBEsol+U single point, 13 runs (20 atoms, spin-polarised): from 11 s (36 k-points) to 50 s (150 k-points) on 4 vCPUs (Intel Xeon), summing to 4.2 min.", "Our DFT code, PBEsol+U single point (20 atoms, 256 k-points, spin-polarised): 17 s on 16 vCPUs (Intel Xeon).", "Our DFT code, PBEsol+U search for the lowest filling of the orbitals, 2 runs (20 atoms, 8 k-points, spin-polarised, light settings): 9 to 10 s each on 4 vCPUs (Intel Xeon).", "Our DFT code, PBEsol+U relaxation (20 atoms, 64 k-points, spin-polarised, 6 steps): 9 s on 16 vCPUs (AMD EPYC).", "Our DFT code, PBEsol+U single point with band energies, 2 runs (20 atoms, 150 k-points, spin-polarised): 8 s (bands at 6 k-points) and 68 s (bands at 81 k-points) on 16 vCPUs.", "Our DFT code, PBEsol+U DFPT Γ-point phonons, permittivity and Born charges with their ground state (20 atoms, 150 k-points, further k-points of its own for the field's response, spin-polarised): 5.2 min on 16 vCPUs (Intel Xeon).", "Together these used 10 vCPU-hours."]}}